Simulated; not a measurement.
{"formula": "MgIn2S4", "space_group": "Imma", "property": "the elastic constants, and the bulk, shear and Young's moduli, in HSE06", "method": {"name": "small strains in HSE06, starting from the crystal as relaxed in HSE06", "program": "dft", "run_in": "HSE06", "as_run": ["The DFT code strained the relaxed crystal in HSE06. Its stresses are corrected for a coarse k-mesh by runs of r²SCAN."], "by_quantity": ["elastic constant C₁₁, elastic constant C₁₂, elastic constant C₁₃, elastic constant C₃₃, elastic constant C₄₄, elastic constant C₆₆: HSE06; in the model cell's axes, which needn't be the real crystal's"], "in_general": "The crystal is relaxed in HSE06, with D3 dispersion if its ground state is in HSE06+D3 or has layers, chains or molecules, and strained slightly along each independent direction, in its magnetic order. Each cell's atoms are relaxed on a coarse k-mesh, and r²SCAN's change of stress on a fine one corrects for that, except in magnetic, correlated or nearly gapless insulators. The moduli are Hill's means at 0 K. The DFT code relaxes the crystal and each strained cell's atoms, and gives the stresses. Our own scripts combine them and fit the constants.", "caveats": ["The real crystal is a cubic spinel that is mostly inverse, with Mg and In mixed on the octahedral sites. This is an ordered model of the wholly inverse one, in Imma, whose a and b axes lie at 45° to the cube's."]}, "notes": ["The DFT code strained the relaxed crystal in HSE06. Its stresses are corrected for a coarse k-mesh by runs of r²SCAN."], "values": {"bulk_modulus_in_HSE06_in_GPa": 75, "shear_modulus_in_HSE06_in_GPa": 30, "Young's_modulus_in_HSE06_in_GPa": 79}, "structure": {"cell": {"a": 7.652, "b": 7.566, "c": 10.709}, "sites": [["Mg", "4a", 0, 0, 0], ["In", "4c", 0.25, 0.25, 0.25], ["In", "4e", 0, 0.25, 0.6153], ["S", "8h", 0, 0.0126, 0.2419], ["S", "8i", 0.2285, 0.25, 0.0086]], "relaxed_in": "HSE06", "starting_structure": "a guess, made by putting its elements into the structure of NiFe2O4 from the Materials Project"}, "notes_on_the_results": {"notes": ["Elastic constants in GPa (atoms relaxed under strains of about 1%, x along a and y in the plane of a and b): C₁₁ = 129, C₁₂ = 37.9, C₁₃ = 64.2, C₂₂ = 118, C₂₃ = 63.4, C₃₃ = 98.0, C₄₄ = 42.0, C₅₅ = 44.3, C₆₆ = 16.8.", "A polycrystal, by Hill's mean: bulk modulus 75.1 GPa, shear modulus 29.6 GPa, Young's modulus 78.5 GPa, Poisson's ratio 0.33.", "Held at HSE06's lattice and not its own, and with its atoms relaxed, r²SCAN gives a bulk modulus of 76.1 GPa and a shear modulus of 29.2 GPa."]}, "run_times": {"this_calculation": ["r²SCAN relaxation in a fixed cell for the elastic constants, 7 runs (14 atoms, 72 k-points, 4 steps): 8 to 16 s each on 16 vCPUs (AMD EPYC), summing to 77 s.", "HSE06 relaxation in a fixed cell for the elastic constants, 6 runs (14 atoms, 16 k-points): from 14 s to 21 s (both of those: 3 steps) on 16 vCPUs, summing to 1.8 min.", "r²SCAN single point for the elastic constants, 12 runs (14 atoms): from 5 s (16 k-points) to 10 s (72 k-points) on 4 vCPUs (AMD EPYC), summing to 86 s.", "Together these used 55 vCPU-minutes."]}}